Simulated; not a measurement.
{"formula": "FeTi3Sn2(PO4)6", "space_group": "P1", "property": "dielectric response", "method": {"name": "r²SCAN+U (U = 2.5 eV on Fe and 1.4 eV on Ti) finite displacements for the vibrations and the Born charges, by forces and Berry phases, and HSE06 perturbation theory for the electronic permittivity, at 0 K, in its magnetic order", "program": "dft", "known_error": "In our tests of this method on magnetic insulators in which HSE06 gave a value, most of them with a U, the electronic permittivity was typically 5% from the measured one (12 crystals, whose mean errors reached 10%), and the static one typically 7% (15, many measured at room temperature, whose mean errors reached 21%)."}, "notes": ["Perturbation theory here doesn't take r²SCAN with spin, so the electronic permittivity is HSE06's, on the same structure.", "The indices and the reflectance, at normal incidence, hold well below the gap and above the vibrations, and the polarisability is by Clausius and Mossotti's relation. A single permittivity is a mean over directions, and the single index and the reflectance follow from the mean electronic permittivity. The principal indices are listed lowest first, and the birefringence is their spread.", "Tensors have x along a and y in the plane of a and b, and a Born tensor is that of the atom at its site's listed position, with a row for each direction of the field. An element's sites are numbered in the structure's order.", "The listed frequencies are harmonic, at Γ and transverse, with each degenerate set given once. Stability away from Γ wasn't calculated.", "The static permittivity is for a cell that keeps its shape, so it leaves out any part from a piezoelectric strain.", "The values leave out spin–orbit coupling.", "The remaining notes are on the crystal's structure and ground state.", "In our tests on oxides, the gap in r²SCAN with a U missed measured ones by 0.5 eV on average, and was about as often too wide as too narrow.", "r²SCAN+U can choose the wrong magnetic order, or give one to a crystal that really has none.", "With a U, an order of the d orbitals can distort a crystal far more than it really does."], "caution": "Some of these results are doubtful; see the notes after them.", "values": {"static_permittivity": 12.6, "electronic_permittivity": 3.47, "ionic_permittivity": 9.16, "refractive_index": 1.86, "principal_refractive_indices": [1.847, 1.85, 1.887], "birefringence": 0.04, "reflectance_below_the_gap": 0.091, "electronic_polarisability_Å3_per_formula_unit": 50.9, "static_permittivity_tensor": [[12.3, 0, 0], [0, 12.7, 0], [0, 0, 12.8]], "electronic_permittivity_tensor": [[3.41, 0, 0], [0, 3.42, 0], [0, 0, 3.56]], "born_charges_e": [{"site": "Fe", "mean": 2.51, "tensor": [[2.25, 0.19, -0.05], [-0.22, 2.69, -0.01], [-0.09, -0.01, 2.6]]}, {"site": "Ti1", "mean": 6.04, "tensor": [[5.86, 0.57, 0], [-0.56, 5.9, 0], [0, 0.03, 6.36]]}, {"site": "Ti2", "mean": 6.11, "tensor": [[5.88, 0.67, -0.02], [-0.64, 5.89, -0.02], [0, 0.01, 6.55]]}, {"site": "Ti3", "mean": 5.29, "tensor": [[5.29, -0.04, 0], [0, 5.21, -0.01], [-0.02, 0.01, 5.39]]}, {"site": "Sn1", "mean": 2.77, "tensor": [[2.53, 0.05, 0.02], [-0.06, 2.6, 0.01], [0, 0, 3.18]]}, {"site": "Sn2", "mean": 3.18, "tensor": [[2.62, 0.12, -0.02], [-0.12, 2.64, 0], [-0.02, 0, 4.28]]}, {"site": "P1", "mean": 4.39, "tensor": [[4.81, -0.47, -0.29], [0.6, 4.23, 0.25], [0.23, -0.11, 4.12]]}, {"site": "P2", "mean": 4.61, "tensor": [[4.85, -0.42, 1.05], [0.53, 4.88, 0.5], [0.79, -0.46, 4.08]]}, {"site": "P3", "mean": 4.55, "tensor": [[4.8, -0.36, -1.16], [0.46, 4.8, 0.65], [-0.04, 0.96, 4.05]]}, {"site": "P4", "mean": 4.42, "tensor": [[4.41, -0.35, 0.36], [0.72, 4.71, 0.13], [-0.23, -0.18, 4.13]]}, {"site": "P5", "mean": 4.4, "tensor": [[4.49, -0.75, -0.05], [0.23, 4.58, -0.35], [-0.03, 0.25, 4.12]]}, {"site": "P6", "mean": 4.63, "tensor": [[4.9, -0.38, 0.08], [0.4, 4.93, -1.16], [-0.81, -0.49, 4.07]]}, {"site": "O1", "mean": -1.83, "tensor": [[-1.6, 0.29, 0.06], [0.35, -2.02, -0.61], [0.09, -0.52, -1.89]]}, {"site": "O2", "mean": -1.86, "tensor": [[-1.57, -0.25, 0.41], [-0.36, -2.13, 0.53], [0.44, 0.33, -1.87]]}, {"site": "O3", "mean": -2.0, "tensor": [[-1.84, 1.28, -0.29], [0.93, -2.45, 0.42], [-0.12, 0.1, -1.69]]}, {"site": "O4", "mean": -2.2, "tensor": [[-2.8, 0.01, 1.63], [-0.2, -1.09, 0.13], [1.53, 0, -2.71]]}, {"site": "O5", "mean": -2.38, "tensor": [[-1.6, 1.0, -0.54], [0.99, -3.47, 1.03], [-0.67, 1.19, -2.07]]}, {"site": "O6", "mean": -2.37, "tensor": [[-2.09, -1.29, -0.58], [-1.31, -2.97, -0.98], [-0.7, -1.19, -2.07]]}, {"site": "O7", "mean": -2.42, "tensor": [[-4.09, -0.3, -1.38], [-0.38, -1.16, -0.19], [-1.58, -0.12, -2.01]]}, {"site": "O8", "mean": -2.32, "tensor": [[-2.11, -1.3, 0], [-1.31, -2.53, 0.03], [-0.2, -0.19, -2.33]]}, {"site": "O9", "mean": -2.02, "tensor": [[-3.34, -0.13, 0.45], [-0.45, -1.06, 0.1], [0.14, 0.06, -1.65]]}, {"site": "O10", "mean": -2.34, "tensor": [[-1.31, 0.85, 0.04], [0.84, -3.36, -0.02], [-0.08, 0.29, -2.35]]}, {"site": "O11", "mean": -2.26, "tensor": [[-3.44, 0.13, 2.02], [0.03, -1.11, 0.06], [1.29, -0.02, -2.24]]}, {"site": "O12", "mean": -2.22, "tensor": [[-1.47, -0.49, 0.63], [-0.61, -2.44, 1.18], [0.85, 1.34, -2.76]]}, {"site": "O13", "mean": -2.42, "tensor": [[-2.16, 1.44, 0.88], [1.4, -3.07, -1.11], [0.89, -1.32, -2.03]]}, {"site": "O14", "mean": -2.21, "tensor": [[-1.72, 0.76, 0.69], [0.64, -2.19, -1.12], [0.71, -1.4, -2.73]]}, {"site": "O15", "mean": -2.44, "tensor": [[-1.61, -1.09, 0.51], [-1.14, -3.68, 1.3], [0.67, 1.4, -2.03]]}, {"site": "O16", "mean": -1.76, "tensor": [[-2.0, -0.01, -0.42], [-0.11, -1.47, 0.1], [-0.4, 0.22, -1.81]]}, {"site": "O17", "mean": -2.34, "tensor": [[-3.57, 0.47, -0.01], [0.49, -1.09, -0.03], [0.3, -0.08, -2.35]]}, {"site": "O18", "mean": -2.26, "tensor": [[-1.63, 1.02, -1.06], [0.9, -2.91, 1.68], [-0.61, 1.1, -2.23]]}, {"site": "O19", "mean": -2.21, "tensor": [[-1.46, -0.6, -0.73], [-0.79, -2.46, -1.46], [-0.76, -1.32, -2.7]]}, {"site": "O20", "mean": -2.25, "tensor": [[-1.76, -0.99, -0.97], [-1.08, -2.73, -1.72], [-0.65, -1.1, -2.25]]}, {"site": "O21", "mean": -2.19, "tensor": [[-1.61, 0.88, -0.92], [0.69, -2.27, 1.32], [-0.76, 1.32, -2.7]]}, {"site": "O22", "mean": -2.37, "tensor": [[-3.85, 0.28, 1.12], [0.31, -1.22, -0.06], [1.37, -0.01, -2.06]]}, {"site": "O23", "mean": -2.21, "tensor": [[-2.69, -0.09, -1.33], [-0.23, -1.22, -0.06], [-1.56, 0.07, -2.72]]}, {"site": "O24", "mean": -2.0, "tensor": [[-1.35, -0.69, -0.14], [-0.96, -2.95, -0.52], [0.01, -0.17, -1.68]]}], "infrared_active_frequencies_cm-1": [64, 66, 71, 71, 85, 89, 97, 109, 113, 124, 130, 133, 137, 144, 145, 146, 156, 166, 169, 170, 176, 186, 191, 196, 207, 208, 214, 221, 224, 237, 243, 248, 251, 260, 260, 269, 273, 284, 286, 286, 294, 306, 314, 316, 321, 344, 345, 353, 355, 357, 378, 378, 381, 398, 399, 426, 427, 432, 440, 441, 451, 452, 471, 531, 531, 543, 543, 547, 556, 561, 561, 571, 587, 589, 590, 625, 625, 628, 647, 648, 668, 873, 877, 926, 928, 961, 962, 972, 984, 987, 1008, 1030, 1040, 1042, 1051, 1052, 1055, 1063, 1074, 1079, 1096, 1124, 1130, 1195, 1242], "permittivity_that_each_adds": [0.11, 0.15, 0.29, 0.27, 0.1, 0.08, 0.01, 0.14, 0.09, 0.0, 0.12, 0.09, 0.31, 0.03, 0.0, 0.01, 0.08, 0.0, 0.15, 0.13, 0.0, 0.01, 0.03, 0.01, 0.2, 0.2, 0.12, 0.05, 0.03, 0.01, 0.13, 0.2, 0.16, 0.01, 0.06, 0.25, 0.05, 0.09, 0.15, 0.05, 0.02, 0.63, 0.07, 0.05, 0.47, 0.49, 0.62, 0.37, 0.45, 0.3, 0.04, 0.04, 0.16, 0.03, 0.03, 0.0, 0.02, 0.02, 0.02, 0.01, 0.0, 0.0, 0.0, 0.0, 0.0, 0.04, 0.04, 0.0, 0.0, 0.01, 0.02, 0.0, 0.01, 0.01, 0.01, 0.04, 0.01, 0.0, 0.0, 0.0, 0.0, 0.13, 0.14, 0.06, 0.07, 0.06, 0.02, 0.02, 0.11, 0.12, 0.05, 0.1, 0.01, 0.0, 0.04, 0.04, 0.01, 0.01, 0.01, 0.01, 0.02, 0.02, 0.03, 0.01, 0.01], "other_optical_frequencies_cm-1": [], "highest_polar_longitudinal_frequency_cm-1": 1258}, "structure": {"cell": {"a": 8.374, "b": 8.376, "c": 9.143, "alpha": 90.04, "beta": 117.13, "gamma": 119.96}, "sites": [["Fe", "1a", 0, 0, 0], ["Ti", "1a", 0.0244, 0.5127, 0.5374], ["Ti", "1a", 0.6107, 0.3056, 0.9181], ["Ti", "1a", 0.6307, 0.8163, 0.4467], ["Sn", "1a", 0.2641, 0.1332, 0.3976], ["Sn", "1a", 0.3534, 0.6774, 0.029], ["P", "1a", 0.1038, 0.4172, 0.2267], ["P", "1a", 0.1111, 0.2061, 0.733], ["P", "1a", 0.5246, 0.9062, 0.7315], ["P", "1a", 0.5404, 0.1235, 0.2286], ["P", "1a", 0.8099, 0.6882, 0.2271], ["P", "1a", 0.8231, 0.619, 0.732], ["O", "1a", 0.0037, 0.8024, 0.8784], ["O", "1a", 0.0697, 0.2033, 0.8771], ["O", "1a", 0.0732, 0.2189, 0.2056], ["O", "1a", 0.1226, 0.4769, 0.3932], ["O", "1a", 0.1492, 0.3889, 0.6796], ["O", "1a", 0.2884, 0.7614, 0.6778], ["O", "1a", 0.307, 0.1973, 0.7811], ["O", "1a", 0.3255, 0.571, 0.2466], ["O", "1a", 0.3526, 0.134, 0.2082], ["O", "1a", 0.4916, 0.9212, 0.2475], ["O", "1a", 0.5366, 0.8866, 0.5662], ["O", "1a", 0.5582, 0.1425, 0.0705], ["O", "1a", 0.58, 0.1105, 0.7791], ["O", "1a", 0.6529, 0.5133, 0.0686], ["O", "1a", 0.6648, 0.4687, 0.7775], ["O", "1a", 0.6712, 0.8683, 0.8753], ["O", "1a", 0.6763, 0.7564, 0.2475], ["O", "1a", 0.6805, 0.6532, 0.5678], ["O", "1a", 0.7479, 0.2698, 0.3948], ["O", "1a", 0.9143, 0.0292, 0.5682], ["O", "1a", 0.9146, 0.6453, 0.3926], ["O", "1a", 0.9172, 0.5303, 0.6791], ["O", "1a", 0.9271, 0.4163, 0.0689], ["O", "1a", 0.9876, 0.8561, 0.2067]], "relaxed_in": "r²SCAN+U (U = 2.5 eV on Fe and 1.4 eV on Ti)", "starting_structure": "a calculated one from the Materials Project"}, "ground_state": {"method": "r²SCAN+U", "program": "dft", "energy_above_hull_meV_per_atom": 5, "magnetic_order": "ferromagnetic", "kind_of_order_is_decided_in_this_method": false}, "notes_on_the_results": {"notes": ["Of the 9.16 that the ions add to the mean permittivity, 0.63 comes from the vibration at 306 cm⁻¹ (kinetic energy 49% O and 44% Ti). The lowest vibration that adds 0.1 or more is at 64 cm⁻¹ (66% Sn and 26% O), and adds 0.11. The polar vibrations' mean frequency, weighted by what each adds and taken over inverse squares, is 167 cm⁻¹.", "The lowest optical vibration's kinetic energy is 66% Sn and 26% O, and the highest one's 67% O and 33% P.", "Where the gap without exact exchange is narrow or closed, as it is here, HSE06's electronic permittivity can be far off.", "A comparison in PBEsol, with a U of 3.5 eV on Fe, on the crystal relaxed again, gave no result. One of its runs stopped before its end. That relaxation, and any run in PBEsol with phonons or Berry phases, count in this record's times, but not in its values.", "The remaining notes are on the crystal's structure and ground state.", "The crystal's structure is within 0.1 Å of space group R3.", "The crystal's relaxation began in space group R3 with 36 atoms in the primitive cell, and didn't keep that symmetry.", "The magnetic order is undecided, since the lowest states are too close to rank with confidence. The spins lie 8.4 Å or more apart and hardly couple, so they would be paramagnetic at all but the lowest temperatures."]}, "run_times": {"this_property": ["r²SCAN+U finite-difference Γ-point phonons with their ground state (36 atoms, 60 k-points, spin-polarised): 3.2 h on 16 vCPUs (Intel Xeon).", "r²SCAN+U single point with Berry-phase polarisation, 217 runs (36 atoms, 100 k-points, spin-polarised): 2.1 to 7.7 min each on 16 vCPUs, summing to 13 h.", "HSE06 single point (36 atoms, 3×3×3 k-mesh, spin-polarised): 85 min on 16 vCPUs (Intel Xeon).", "HSE06 DFPT permittivity and Born charges with their ground state (36 atoms, 3×3×3 k-mesh, further k-points of its own for the field's response, spin-polarised): 31 min on 32 vCPUs (Intel Xeon).", "PBEsol+U single point, 2 runs (36 atoms, 3×3×3 k-mesh, spin-polarised): 41 to 56 s each on 16 vCPUs (Intel Xeon).", "PBEsol+U search for the lowest filling of the orbitals (36 atoms, 8 k-points, spin-polarised, light settings): 2.1 min on 4 vCPUs (Intel Xeon).", "PBEsol+U relaxation, 2 runs (36 atoms, spin-polarised): 3.6 min (100 k-points, 2 steps) and 4.3 min (3×3×3 k-mesh, 14 steps) on 16 vCPUs (Intel Xeon).", "PBEsol+U single point with band energies, 2 runs (36 atoms, 100 k-points, spin-polarised): 3.4 min (bands at 59 k-points) and 4.1 min (bands at 120 k-points) on 16 vCPUs (Intel Xeon).", "PBEsol+U DFPT Γ-point phonons, permittivity and Born charges with their ground state, unfinished (36 atoms, 48 k-points, spin-polarised): 15 h on 16 vCPUs (Intel Xeon).", "Together these used 542 vCPU-hours."]}}